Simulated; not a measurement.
{"property": "migration barrier of a dopant or an impurity", "host": "Cu2O", "host_structure": "cuprite", "guest": "Ru", "defect": "interstitial Ru", "charge": 2, "unpaired_electrons": 2, "choice_of_charge": "A rough first look in r²SCAN tried the charges +4, +3, +2 and +1, and set aside +4 and +3, for which it had no lowest form that held its carriers. This one was taken as the lowest of the rest over part of the gap. It needn't be the stable one at a given Fermi level.", "definition": "The highest point of the lowest path that was found on which the guest can travel without end in at least one direction, counted from the defect's lowest form (a form is a relaxed local minimum), at a fixed charge and spin. As for diffusion in equilibrium, the path needn't pass through that form, though a guest that starts there has to get out of it first. The guest may take a host atom's site while that atom stays beside it (within 3.3 Å for the lowest form, unless the path has a lower one, and about 4.7 Å on the way, or 0.3 Å more in the larger cell). It leaves out the energy to form the defect, and any trapping at others.", "method": "Plane-wave PAW DFT in our DFT code, on the host's r²SCAN lattice, with the supercell fixed and all atoms free. Forms were relaxed from many starts and joined by climbing-image elastic bands, in r²SCAN at 420 eV, in 96 sites with one mean-value k-point. The search then went on from its low forms and hops in 192 sites with one mean-value k-point. In all it took 317 relaxations and 166 bands in r²SCAN. r²SCAN's barrier is from single points on the deciding structures, at 520 eV with 2×2×2 k-points. HSE06's adds to each of those the change from r²SCAN to HSE06 in the 96-site cell, where both relaxed the forms and the bands. HSE06 had no search of its own. The number of unpaired electrons was held, and a path on which it changes could be lower. A charged cell has a uniform background, and no correction, which would nearly cancel in a barrier. There is no zero-point, thermal, spin–orbit or added dispersion term.", "known_errors": "Against measured barriers of interstitials, r²SCAN missed 13 in covalent semiconductors, mostly silicon, by 0.11 eV on average (at worst 0.75 too low); 5 of H, Li and He in TiO₂, SnO₂ and In₂O₃ by 0.42 eV on average (at worst 1.15 too low); and 10 loosely measured ones, most in nitrides, by 0.43 eV on average (at worst 1.15 too low). HSE06 did about as well. None was of a halogen or in HfO₂, ZrO₂ or Al₂O₃, and a measured barrier can include trapping or be along a harder direction. The search can miss a lower form or path. A second one, with other random starts and twice the effort, moved 3 of 97 barriers by over 0.1 eV. VASP, on the same structures, came within 0.02 eV of 18 r²SCAN barriers of closed-shell defects in hosts with a gap, on average, and 0.11 at worst.", "doubts": ["Some of these results are doubtful; see the notes after them."], "migration_barrier_eV": {"r2SCAN": null, "HSE06": null}, "why_null": {"r2SCAN": "In r²SCAN, at the saddle, holes have spread into the host's valence band, so the defect doesn't hold this charge there.", "HSE06": "In the smaller cell the highest point of its hop was an end that had to be held in place, so HSE06's change wasn't taken at a saddle. In r²SCAN, at the saddle, holes have spread into the host's valence band, so the defect doesn't hold this charge there."}, "path": {"about": "Structures and energies here are r²SCAN's as relaxed, before the final single points, and energies count from form A. A letter stands for all of a form's copies by symmetry, and a hop may be taken either way. Up to five of the lowest forms are listed, with those on the path. Other atoms than those named may lie well off their sites.", "forms": {"A": {"r2SCAN_energy_eV": 0.0, "is": "Ru on a site of Cu, with a displaced Cu atom 3.8 Å from it. Nearest to the guest are 2 O at 1.97 to 1.98 Å."}, "B": {"r2SCAN_energy_eV": 0.03, "is": "Ru 0.7 Å from a site of Cu, with a displaced Cu atom 2.7 Å from it. Nearest to the guest are 1 O at 1.84 Å and 1 O at 2.14 Å."}, "C": {"r2SCAN_energy_eV": 0.08, "is": "Ru 0.4 Å from a site of Cu, with a displaced Cu atom 2.4 Å from it. Nearest to the guest are 2 O at 1.97 to 2.00 Å and 1 Cu at 2.35 Å."}, "D": {"r2SCAN_energy_eV": 0.16, "is": "Ru 0.5 Å from a site of Cu, with a displaced Cu atom 2.8 Å from it. Nearest to the guest are 1 O at 1.85 Å and 1 O at 2.12 Å."}, "E": {"r2SCAN_energy_eV": 0.18, "is": "Ru 0.6 Å from a site of Cu, with a displaced Cu atom 2.6 Å from it. Nearest to the guest are 2 O at 1.89 to 2.08 Å."}, "F": {"r2SCAN_energy_eV": 0.2, "is": "Ru 0.8 Å from a site of Cu, with a displaced Cu atom 2.4 Å from it. Nearest to the guest are 2 O at 1.91 to 2.05 Å."}, "G": {"r2SCAN_energy_eV": 0.62, "is": "Ru between the sites. Nearest to the guest are 1 O at 1.97 Å and 1 Cu at 2.38 Å."}, "H": {"r2SCAN_energy_eV": 0.66, "is": "Ru between the sites. Nearest to the guest are 2 O at 2.02 Å and 6 Cu at 2.49 to 2.51 Å."}}, "hops": [{"hop": 1, "between": ["E", "B"], "largest_moves": "O by 1.1 Å", "r2SCAN_energies_along_it_eV": [0.18, 0.22, 0.41, 0.23, 0.07, 0.03]}, {"hop": 2, "between": ["F", "E"], "largest_moves": "Cu by 1.4 Å, O by 1.1 Å and Ru by 0.9 Å", "r2SCAN_energies_along_it_eV": [0.2, 0.22, 0.3, 0.42, 0.28, 0.2, 0.18]}, {"hop": 3, "between": ["C", "F"], "largest_moves": "O by 1.2 Å and Ru by 0.5 Å", "r2SCAN_energies_along_it_eV": [0.09, 0.11, 0.3, 0.52, 0.27, 0.21]}, {"hop": 4, "between": ["A", "C"], "largest_moves": "Cu by 3.1 Å and Ru by 0.4 Å", "r2SCAN_energies_along_it_eV": [0.0, 0.11, 0.24, 0.28, 0.22, 0.17, 0.12, 0.09]}, {"hop": 5, "between": ["C", "G"], "largest_moves": "Ru by 1.4 Å and Cu by 1.1 Å", "r2SCAN_energies_along_it_eV": [0.08, 0.17, 0.39, 0.76, 0.7, 0.63]}, {"hop": 6, "between": ["G", "H"], "largest_moves": "O by 0.9 Å, Cu by 0.8 Å and Ru by 0.8 Å", "r2SCAN_energies_along_it_eV": [0.62, 0.66, 0.82, 0.74, 0.66], "is_the_highest": true, "its_moments_or_occupations_change_on_the_way": true}], "a_sequence_of_hops_that_repeats": [1, 2, 3, 4, 4, 5, 6, 6, 5, 3, 2, 1], "at_the_highest_saddle": "Nearest to the guest are 2 O at 1.96 to 2.11 Å."}, "other_spins_with_energies_over_this_lowest_form": [{"unpaired_electrons": 4, "lowest_form_eV": {"r2SCAN_in_the_smaller_cell": -0.03}, "top_of_its_path_eV": {"r2SCAN_in_the_smaller_cell": 0.72}}], "r2SCAN_as_relaxed_by_sites_in_the_supercell_eV": {"96": 0.93, "192": 0.82, "96, for the larger cell's form and saddle": 0.93}, "structures": {"about": "The cells are the host's r²SCAN ones. The atoms are those within 4.5 Å of the guest, in Å from it, as r²SCAN relaxed them. The saddle needn't lie beside the lowest form.", "space_group": "Pn-3m (224)", "conventional_cell_ang": [[4.246, 0.0, 0.0], [0.0, 4.246, 0.0], [0.0, 0.0, 4.246]], "supercell_ang": [[8.491, 8.491, 8.491], [-8.491, 8.491, -8.491], [-8.491, 8.491, 8.491]], "lowest_form": ["Ru 0.00 0.00 0.00", "O -1.15 1.14 1.12", "O 1.15 -1.15 -1.12", "Cu 1.90 0.24 2.08", "Cu 0.01 1.99 -2.01", "Cu -0.23 -1.91 2.08", "Cu -1.99 -0.01 -2.02", "Cu -1.99 -2.03 -0.04", "Cu 2.03 1.99 -0.03", "Cu -2.15 2.15 -0.04", "Cu -2.17 0.00 2.13", "Cu 2.16 -0.01 -2.15", "Cu 0.02 -2.16 -2.15", "Cu -0.01 2.17 2.14", "Cu 2.32 -2.31 -0.28", "O 1.05 3.16 -1.05", "O -3.16 -1.05 -1.06", "O -1.02 -3.19 1.01", "O -1.03 1.03 -3.19", "O 3.20 1.02 1.01", "O 1.01 -1.01 3.22", "Cu 2.19 -2.17 2.16", "Cu 0.02 -0.02 -4.26", "Cu 0.02 4.26 0.00", "Cu -4.26 -0.02 -0.01", "Cu 0.06 -4.27 -0.01", "Cu 4.28 -0.05 -0.01", "Cu -0.03 0.03 4.33"], "highest_saddle": ["Ru 0.00 0.00 0.00", "O -1.41 0.49 1.27", "O 0.99 -1.28 -1.35", "Cu -0.44 2.43 -0.29", "Cu -0.33 -0.49 2.43", "Cu 2.45 -0.41 -0.45", "Cu -2.54 -0.38 0.05", "Cu -0.05 -2.57 -0.36", "Cu -0.06 -0.31 -2.57", "Cu 1.79 1.68 1.68", "O 3.13 0.78 0.81", "O 1.02 2.98 -1.43", "Cu -2.21 2.06 1.79", "Cu 2.05 1.83 -2.40", "O 1.02 -1.52 3.16", "Cu -2.21 1.87 -2.25", "Cu 2.00 -2.43 1.91", "O -1.23 0.83 -3.43", "O -1.20 -3.47 0.80", "O -3.37 -1.34 -1.30", "Cu -2.28 -2.47 1.92", "Cu 2.02 -2.40 -2.41", "O 0.80 2.77 2.81", "Cu -2.27 -2.38 -2.34", "Cu -0.24 3.91 1.80", "Cu -0.18 1.78 4.01"]}, "notes_on_the_results": {"doubts": ["The search reached its limit of time before it had tried every likely hop, so a lower path is likelier than usual.", "If the spin changes on the way, to 4 unpaired electrons, the barrier in r²SCAN in the smaller cell could be as low as 0.72 eV. The crossing between the spins wasn't calculated."]}, "warnings_in_any_run_including_those_set_aside": {"cutoff_below_recommended": "The cutoff of 420 eV is below the recommended 500 eV.", "changed_orbitals": "An atom's p, d or f electrons moved to other orbitals or atoms between two SCF runs.", "neb_electronic_states": "The barrier may be based on energies from two different electronic states.", "neb_end_point": "The last end point has a residual force of 0.426 eV/Å, so the barrier from this end point is underestimated.", "barrier_in_doubt": "The path is highest at an end point, so it has no barrier, to the accuracy of force_tolerance.", "changed_spin": "The magnetic moment of an atom or the cell changed by 0.2 Bohr magnetons between two SCF runs."}, "run_times": ["a first look at one charge, with several r²SCAN relaxations side by side, in our DFT code (97 atoms): 842 s on 16 vCPUs (AMD EPYC).", "a stretch of the search, which is many r²SCAN relaxations and elastic bands, in our DFT code, 20 runs (97 atoms): 3,978 to 8,304 s each on 16 vCPUs (AMD EPYC).", "r²SCAN single point, in our DFT code, 9 runs (97 atoms): 26 to 74 s each on 16 vCPUs (AMD EPYC).", "a stretch of the search, which is many r²SCAN relaxations and elastic bands, in our DFT code, 12 runs (193 atoms): 1,987 to 11,035 s each on 32 vCPUs (AMD EPYC).", "r²SCAN single point, at the higher cutoff and on the finer mesh, in our DFT code, 11 runs (193 atoms): 688 to 2,628 s each on 16 vCPUs (AMD EPYC, Intel Xeon).", "relaxations in r²SCAN and then in HSE06, in our DFT code, 6 runs (97 atoms): 663 to 885 s each on 16 vCPUs (AMD EPYC).", "elastic bands in r²SCAN and then in HSE06, with their ends' relaxations, in our DFT code, 5 runs (97 atoms): 2,606 to 5,214 s each on 16 vCPUs (AMD EPYC).", "elastic bands in r²SCAN and then in HSE06, with their ends' relaxations, in our DFT code, 5 runs (97 atoms): 3,005 to 4,172 s each on 32 vCPUs (AMD EPYC).", "HSE06 single point, in our DFT code, 2 runs (97 atoms): 395 to 498 s each on 16 vCPUs (AMD EPYC)."]}